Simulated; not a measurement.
{"formula": "Mg3NiPd12", "space_group": "P4/mmm", "property": "magnetic ground state among collinear orders", "method": {"name": "r²SCAN", "program": "dft", "known_error": "On metals of V to Ni other than oxides and halides in our tests, it told rightly whether a magnet has a net moment or is an antiferromagnet in 82 of 96, made strong magnets' net moments 14% too large on average, and gave moments to 13 of 22 that have no magnetic order. Its competing phases and elements may have used any of our builds. Put on one zero, their energies agreed within 0.13 meV per atom in nine of ten, but about one magnetic run in fifty ended in another state."}, "notes": ["The moments are spins alone, and a site's is that within a sphere whose radius is about 0.4 of its atom's shortest bond.", "A label such as Pd1 counts that element's sites, in the structure's order.", "Moments that are too large can reverse the polarisation's sign, as they do in iron.", "In our tests r²SCAN made most magnetic metals' net moments too large, a few by over half. A weak moment can be several times too large, and even a large one may not be real."], "caution": "Some of these results are doubtful; see the notes after them.", "structure": {"cell": {"a": 3.897, "c": 15.682}, "sites": [["Mg", "1a", 0, 0, 0], ["Mg", "2g", 0, 0, 0.2536], ["Ni", "1b", 0, 0, 0.5], ["Pd", "1c", 0.5, 0.5, 0], ["Pd", "1d", 0.5, 0.5, 0.5], ["Pd", "2h", 0.5, 0.5, 0.2544], ["Pd", "4i", 0, 0.5, 0.1272], ["Pd", "4i", 0, 0.5, 0.3815]], "relaxed_in": "r²SCAN", "starting_structure": "a calculated one from the Alexandria database"}, "values": {"magnetic_order": "ferromagnetic", "kind_of_order_is_decided_in_this_method": false, "net_moment_μB_per_formula_unit": 2.25, "magnetisation_T": 0.11, "site_moments_μB": {"Ni": 1.01, "Pd1": 0.04, "Pd2": 0.24, "Pd3": 0.08, "Pd4": 0.05, "Pd5": 0.21}, "spin_polarisation_at_fermi_level_percent": -24, "list_of_orders": [{"order": "parallel spins", "energy_meV_per_magnetic_atom": 0}, {"order": "spins opposed in none of the Ni–Ni pairs at 3.90 Å and all at 15.68 Å", "energy_meV_per_magnetic_atom": 1.3}, {"order": "spins opposed in all of the Ni–Ni pairs at 3.90 Å and all at 15.68 Å", "energy_meV_per_magnetic_atom": 12.0}, {"order": "spins opposed in 1/4 of the Ni–Ni pairs at 3.90 Å and none at 15.68 Å", "energy_meV_per_magnetic_atom": 19.4}]}, "ground_state": {"method": "r²SCAN", "program": "dft", "energy_above_hull_meV_per_atom": 27}, "notes_on_the_results": {"notes": ["By their coarse meshes of k-points, the list's energies can be several meV off.", "The polarisation is averaged over about 0.1 eV, and is negative since it favours the minority spin.", "The magnetic order is undecided, since the lowest states are too close to rank with confidence. One of them has opposed spins and no net moment, and the values are for another.", "This is the lowest state found from eight collinear starts. The list's distances and energies, per Ni, are from rougher runs with fewer k-points, on the structure relaxed from parallel spins. With the full k-points, and relaxed only where that promised a gain, the best other state lies 1.4 meV per Ni higher. The list leaves out further states, from +26 up."]}}